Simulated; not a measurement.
{"formula": "TiNb2O7", "space_group": "Cm", "property": "vacancy", "of": {"defect": "Nb vacancy", "charge": 0}, "method": {"name": "r²SCAN supercell, relaxed in a fixed cell", "program": "dft", "known_error": "In 25 pure metals the vacancy's energy was 0.3 eV from the measured one on average and up to 1.1 eV off, and five vacancies other than O's in compounds with a gap were 0.2 to 1.1 eV too low; no alloy or metallic compound was checked, and of magnetic compounds only two oxides, whose O vacancies were 0.3 and 0.9 eV too high."}, "notes": ["Only the neutral defect was calculated, though in a crystal with a gap a charged one may cost less.", "An element's sites are numbered in the order in which the structure lists them.", "The remaining notes are on the crystal's structure and ground state.", "The gap in r²SCAN is typically 20 to 30% too narrow, by our tests."], "caution": "Some of these results are doubtful; see the notes after them.", "values": {"formation_energy_with_its_atom_put_in_its_element_eV": null, "element_as": null, "change_of_net_moment_muB": null}, "structure": {"cell": {"a": 20.539, "b": 3.77, "c": 12.015, "beta": 120.13}, "sites": [["Ti", "2a", 0, 0, 0], ["Ti", "2a", 0.0789, 0, 0.6451], ["Ti", "2a", 0.2908, 0, 0.3643], ["Nb", "2a", 0.11, 0, 0.3649], ["Nb", "2a", 0.1818, 0, 0.0055], ["Nb", "2a", 0.7069, 0, 0.6413], ["Nb", "2a", 0.8213, 0, 0.0083], ["Nb", "2a", 0.892, 0, 0.6343], ["Nb", "2a", 0.9248, 0, 0.3746], ["O", "2a", 0.0259, 0, 0.4222], ["O", "2a", 0.048, 0, 0.1972], ["O", "2a", 0.0995, 0, 0.0188], ["O", "2a", 0.1261, 0, 0.815], ["O", "2a", 0.1736, 0, 0.6023], ["O", "2a", 0.2067, 0, 0.3805], ["O", "2a", 0.2504, 0, 0.1974], ["O", "2a", 0.2936, 0, 1.003], ["O", "2a", 0.3708, 0, 0.5817], ["O", "2a", 0.4037, 0, 0.3845], ["O", "2a", 0.4991, 0, -0.0004], ["O", "2a", 0.598, 0, 0.6291], ["O", "2a", 0.6261, 0, 0.4234], ["O", "2a", 0.7103, 0, 0.0074], ["O", "2a", 0.7526, 0, 0.8136], ["O", "2a", 0.7898, 0, 0.6196], ["O", "2a", 0.8264, 0, 0.4044], ["O", "2a", 0.8776, 0, 0.1976], ["O", "2a", 0.9014, 0, 0.9899], ["O", "2a", 0.9494, 0, 0.8037], ["O", "2a", 0.9754, 0, 0.5872]], "relaxed_in": "r²SCAN", "starting_structure": "a calculated one from the Materials Project"}, "ground_state": {"method": "r²SCAN", "program": "dft", "energy_above_hull_meV_per_atom": 24, "magnetic_order": "none"}, "notes_on_the_results": {"notes": ["Another defect let the crystal relax to a form that is 3 meV per atom lower, so the crystal is unstable at 0 K, and these numbers are for the undistorted form.", "Its energy isn't settled. It changes the moments of atoms over 5.0 Å away by up to 0.8 μB, so either its own holes or electrons have settled far from it, or the whole supercell has turned magnetic. In a supercell of 90 atoms that repeats every 11.3 Å, the calculation gave 12.03 eV for the vacancy on Nb3, against bcc Nb (space group Im-3m). The cell's net moment changed by 1.00 μB. A lone vacancy's energy in this crystal may be very different, so nothing here counts as a value. A learned potential (PET-OMat) gave DFT its first guess. Ten further starting structures for DFT, on one of the sites, had a new bond or two between the vacancy's anions, or one anion moved into the empty site. Those gave no clearly lower form.", "The remaining notes are on the crystal's structure and ground state.", "Another structure of this formula, one from the Materials Project in space group P1, lies 19 meV per atom below the crystal."]}, "run_times": {"this_property": ["The learned potential PET-OMat, relaxations of a supercell with a vacancy (89 atoms, 6 defect positions): 2.5 min on 16 vCPUs (AMD EPYC).", "r²SCAN relaxation in a fixed cell, 25 runs (6 k-points): from 60 s (90 atoms, 7 steps) to 4.5 min (89 atoms, spin-polarised, 15 steps) on 16 vCPUs, summing to 59 min.", "r²SCAN single point, 27 runs: from 17 s (30 atoms, 48 k-points) to 2.3 min (89 atoms, 16 k-points, spin-polarised) on 16 vCPUs (Intel Xeon), summing to 31 min.", "r²SCAN single point (30 atoms, 18 k-points): 27 s on 4 vCPUs (Intel Xeon).", "Together these used 25 vCPU-hours.", "Its runs, timed or not, include those on the perfect crystal, but not any shared ones behind its element's energy."]}}